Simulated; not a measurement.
{"formula": "Ni5InSi", "space_group": "P4/mmm", "property": "relaxed structure and formation energy", "method": {"name": "r²SCAN", "program": "dft", "known_error": "On alloys and other crystals with few anions or none in our tests, it missed measured formation enthalpies by 0.05 eV per atom and volumes by 1.5% on average. Its competing phases and elements may have used any of our builds. Put on one zero, their energies agreed within 0.13 meV per atom in nine of ten, but about one magnetic run in fifty ended in another state."}, "notes": ["A learned potential took the relaxation's first steps, and DFT finished it. No distortion of lower symmetry was looked for, except any that an order of spins or orbitals brings, so the crystal may be unstable against one.", "The hull is built from a list of measured and predicted phases of these elements, in the same method. Most of those were relaxed by a learned potential and then loosely by DFT, which in a few left the potential's cell as it was.", "In our tests the cohesive energies of 22 transition metals missed by 0.4 eV per atom on average, and a compound carries its elements' errors in proportion.", "The states at the Fermi level are averaged over about 0.1 eV.", "A label such as Ni1 counts that element's sites, in the structure's order.", "Our list of phases has no other structure of this formula, so none was compared.", "This is the lowest state found from eight collinear starts."], "values": {"formation_energy_eV_per_atom": -0.204, "energy_above_hull_meV_per_atom": 109, "cohesive_energy_eV_per_atom": 4.54, "band_gap_eV": 0.0, "states_at_fermi_level_per_eV_per_atom": 0.7, "unenhanced_sommerfeld_coefficient_mJ_per_K2_per_mol_of_atoms": 1.65, "density_g_per_cm3": 8.35, "volume_Å3_per_atom": 12.4, "magnetic_order": "none", "dimensions_of_bonding": 3, "is_polar": false, "nearest_neighbours_Å": {"Ni–Si": 2.26, "Ni–In": 2.62}, "neighbours": {"Ni1": "4 In at 2.62 Å and 8 Ni at 2.63 Å [cuboctahedron]", "Ni2": "2 Si at 2.26 Å (110° apart), 7 Ni (1 at 2.61, 4 at 2.62 and 2 at 2.63 Å) and 2 In at 2.63 Å", "In": "12 Ni (4 at 2.62 and 8 at 2.63 Å) [cuboctahedron]", "Si": "8 Ni at 2.26 Å [cube]"}, "shortest_distances_of_other_pairs_Å": {"In–In": 3.7, "Si–Si": 3.7}, "lowest_mixture_of_other_formulas": [{"formula": "Ni3Si", "space_group": "Pm-3m", "share_of_atoms": 0.571, "formation_energy_eV_per_atom": -0.437, "structure_is_from": "the Materials Project"}, {"formula": "NiIn", "space_group": "P6/mmm", "share_of_atoms": 0.286, "formation_energy_eV_per_atom": -0.222, "structure_is_from": "the Materials Project"}, {"formula": "Ni", "share_of_atoms": 0.143}], "energy_above_that_mixture_meV_per_atom": 109}, "structure": {"cell": {"a": 3.698, "c": 6.346}, "sites": [["Ni", "1a", 0, 0, 0], ["Ni", "4i", 0, 0.5, 0.2946], ["In", "1c", 0.5, 0.5, 0], ["Si", "1b", 0, 0, 0.5]], "relaxed_in": "r²SCAN", "before_relaxation": {"source": "a calculated one from the Alexandria database", "space_group": "P4/mmm", "cell": {"a": 3.741, "c": 6.413}, "sites": [["Ni", "1a", 0, 0, 0], ["Ni", "4i", 0, 0.5, 0.2954], ["In", "1c", 0.5, 0.5, 0], ["Si", "1b", 0, 0, 0.5]]}}, "notes_on_the_results": {"notes": ["The formation energy is relative to ferromagnetic fcc Ni, tetragonal In and diamond Si.", "The relaxed crystal is itself among the listed phases, one built by analogy with a form of Pt₅InSi."]}, "run_times": {"relaxation_and_ground_state": ["The learned potential PET-OMat, first guess at the structure, which DFT may not use (7 atoms): 7 s on 4 vCPUs (Intel Xeon).", "r²SCAN single point, 14 runs: from 8 s (7 atoms, 384 k-points, light settings) to 47 s (7 atoms, 980 k-points, spin-polarised) on 4 vCPUs (Intel Xeon), summing to 4.3 min.", "r²SCAN relaxation (7 atoms, 392 k-points, 5 steps): 15 s on 4 vCPUs (Intel Xeon).", "r²SCAN single point with band energies (7 atoms, 486 k-points, bands at 233 k-points): 20 s on 4 vCPUs (Intel Xeon).", "Together these used 20 vCPU-minutes."]}}